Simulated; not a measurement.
{"formula": "Co2MnSi", "space_group": "Fm-3m", "property": "surface energy and work function", "of": {"face": "(1 0 0)", "terminations": ["MnSi, with 2 Co at 1.40 Å beneath it as cut", "2 Co, with MnSi at 1.40 Å beneath it as cut"]}, "method": {"name": "r²SCAN on a slab", "program": "dft", "known_error": "In our r²SCAN tests on four faces of Fe and Ni, work functions were 0.25 to 1.0 eV too low, and Fe's mean surface energy matched measurement; other magnets' are untested."}, "notes": ["The slab was started in the crystal's magnetic order, and no other was tried at the face.", "The surface stress is rough: in our test on one face of a metal, it went from 0.8 to 1.9 N/m with the mesh and the thickness.", "The moments are sizes, for each element's outermost atoms, however deep those lie. Each is within a sphere whose radius is about 0.4 of its atom's shortest bond, so a change in that bond at the face changes the value by that alone.", "The cut breaks 25.7 Co–Mn (2.42 Å), 25.7 Co–Si (2.42 Å), 12.8 Co–Co (2.79 Å) and 12.8 Mn–Si (2.79 Å) bonds per nm², for the two new faces together.", "The slab's two sides differ, so its energy and stress are their means, and any pair of numbers is in the order of the terminations.", "The slab is bare and stoichiometric. A learned potential (PET-OMat) chose its cut and starting positions, from which r²SCAN relaxed it, with its middle held. A reconstruction may have been missed, and no other thickness was tried.", "The remaining notes are on the crystal's structure and ground state.", "r²SCAN can give a metal moments that are too large, or that the real one lacks, and can choose the wrong order."], "structure": {"cell": {"a": 5.584}, "sites": [["Co", "8c", 0.25, 0.25, 0.25], ["Mn", "4a", 0, 0, 0], ["Si", "4b", 0.5, 0.5, 0.5]], "relaxed_in": "r²SCAN", "starting_structure": "a calculated one from the Materials Project", "slab": {"atoms": 16, "thickness_A": 11.2, "surface_cell": {"a": 3.95, "b": 3.95, "gamma": 90.0}}}, "values": {"mean_surface_energy_J_per_m2": 2.63, "work_function_eV": [3.59, 4.16], "mean_tensile_surface_stress_averaged_over_directions_N_per_m": 3.1, "outer_atoms_move_out_from_slab_middle_A": [{"Mn": 0.17, "Si": -0.15}, {"Co": 0.14}], "moment_within_spheres_of_topmost_atoms_μB": [{"Mn": 3.87, "Co": 1.19}, {"Mn": 3.33, "Co": 1.89}], "their_moment_within_spheres_in_the_crystal_μB": [{"Mn": 3.08, "Co": 1.08}, {"Mn": 3.08, "Co": 1.08}]}, "ground_state": {"method": "r²SCAN", "program": "dft", "energy_above_hull_meV_per_atom": 0, "magnetic_order": "ferromagnetic"}, "run_times": {"this_property": ["The learned potential PET-OMat, first guess at the structure, which DFT may not use (4 atoms): 10 s on 4 vCPUs (AMD EPYC).", "The learned potential PET-OMat, screening and relaxations of candidate slabs, 3 runs (at most 96 atoms): from 21 s (1 face) to 56 s (7 faces) on 16 vCPUs (AMD EPYC), summing to 1.8 min.", "r²SCAN relaxation in a fixed cell, 3 runs (spin-polarised, cell with vacuum): from 76 s (16 atoms, 100 k-points, 4 steps) to 23 min (16 atoms, 100 k-points, 7 steps) on 16 vCPUs (AMD EPYC), summing to 34 min.", "r²SCAN single point, 3 runs (spin-polarised, cell with vacuum): from 93 s (16 atoms, 196 k-points) to 2.8 min (24 atoms, 140 k-points) on 16 vCPUs, summing to 6.3 min.", "r²SCAN single point, 3 runs (4 atoms, spin-polarised): from 48 s (4,116 k-points) to 2.4 min (4,620 k-points) on 4 vCPUs (AMD EPYC), summing to 4.2 min.", "r²SCAN relaxation in a fixed cell, with its SCF unconverged (16 atoms, 100 k-points, spin-polarised, cell with vacuum, 2 steps): 2.6 min on 16 vCPUs (AMD EPYC).", "Together these used 12 vCPU-hours.", "These runs were for 3 cuts of its faces together."]}}